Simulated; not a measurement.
{"formula": "Ba2ZnBi2", "space_group": "Ibam", "property": "point defect", "of": {"defect": "La on Ba's site"}, "method": {"name": "r²SCAN+rVV10 supercell at one k-point, searched from several starting structures in PBEsol, corrected for its size, and set against HSE06's band edges", "program": "VASP 6.6.1, with our DFT code for the band edges and the permittivity, and pydefect 0.10.1 for the correction"}, "notes": ["Charges from +1 to −1 were calculated, in a supercell of 50 atoms whose images lie 13.4 Å apart. There, at one mean-value k-point, away from Γ, VASP relaxed ten defect structures with PBEsol, and then, with r²SCAN+rVV10, the best at each charge that the defect held. A relaxation stops, often at its first step in the second functional, once it is predicted to gain under 4 meV more in the first or 8 meV in the second, and that gain is counted. One that runs out of steps may have up to 50 meV left. The size correction (after Kumagai and Oba) uses a static permittivity of 17 to 26 by axis.", "Only the nearest neighbours are listed, so longer bonds may be left out.", "The remaining notes are on the crystal's structure and ground state.", "Without spin–orbit coupling, the gap in r²SCAN+rVV10 of a compound of Pb, Bi or Po can be far wider than the real one, as it is in PbTe and Bi₂Te₃.", "With spin–orbit coupling a gap in r²SCAN+rVV10 is usually too narrow, so it needn't be nearer the real one than the gap without."], "caution": "Some of these results are doubtful; see the notes after them.", "structure": {"cell": {"a": 7.299, "b": 14.372, "c": 7.096}, "sites": [["Ba", "8j", 0.207, 0.3647, 0], ["Zn", "4a", 0, 0, 0.25], ["Bi", "8j", 0.2088, 0.1129, 0]], "relaxed_in": "r²SCAN+rVV10", "starting_structure": "a measured one from the Crystallography Open Database"}, "values": {"host_band_gap_eV": 0.55, "stable_charges": [1, 0], "transition_levels": [{"charges": "+1/0", "above_valence_band_eV": 0.53, "below_conduction_band_eV": 0.02, "kind": "shallow donor"}], "formation_energy_with_fermi_level_at_valence_band_top_eV": {"+1": 0.28, "0": 0.81}, "formation_energy_with_fermi_level_in_mid_gap_eV": 0.56, "growth_for_these_energies": {"favours_the_defect": "most", "chemical_potentials_from_elements_at_0_K_eV": {"La": -2.46, "Ba": -2.15}, "in_equilibrium_with": ["solid Ba₂Bi₃ from the Materials Project", "solid LaBi from the Materials Project", "solid LaZn₁₃ from the Materials Project"]}}, "ground_state": {"method": "r²SCAN+rVV10", "program": "our DFT code", "energy_above_hull_meV_per_atom": 0, "magnetic_order": "none"}, "notes_on_the_results": {"notes": ["Aligned by the mean electrostatic potential, HSE06's valence-band top lies 0.12 eV below r²SCAN+rVV10's, and its conduction-band bottom 0.16 eV above r²SCAN+rVV10's, whose gap is 0.27 eV with the supercell's settings. Spin–orbit coupling is left out, and may narrow that gap by up to about 1 eV. Unless it is said below, a deep level stays put while those edges move, so its depth changes by that edge's shift.", "The level (+1/0) is shallow: no deeper state of its electron was found by a search that began in PBEsol, and a hydrogen-like model with a calculated band mass of 0.61 free-electron masses binds it by roughly 0.02 eV.", "At a charge of +1, it has 2 Zn at 3.27 Å and 6 Bi at 3.41 to 3.57 Å, where Ba had 2 Zn at 3.39 Å and 6 Bi at 3.62 to 3.68 Å.", "Where La has a partly filled d or f shell, its levels are less sure, since r²SCAN misplaces such a shell. At a charge of −1 the extra electrons spread widely from each of the search's usual starting structures that settled in PBEsol, whose conduction band lies too low. So four distorted starting structures were relaxed again at a k-point where that band lies 0.05 eV higher. None gave a settled structure with those electrons localised in the gap. A DX centre isn't ruled out.", "With the Fermi level at the valence-band top, the formation energy is 2.00 eV at a charge of −1. By these runs that charge is never stable, and in a larger cell the defect may not keep it.", "The remaining notes are on the crystal's structure and ground state.", "Spin–orbit coupling takes the ground state's density of states at the Fermi level from 0.00 to 0.07 per eV per atom."], "on_the_method": {"known_error": "Twenty donors' levels were 0.15 eV from measured ones on average, but the seven deeper than 0.1 eV were 0.4 off and the worst 1.4; formation energies were 0.5 eV off for Schottky and Frenkel pairs, nearly all in halides, and a like calculation of neutral oxygen vacancies was 0.8 eV off."}}, "run_times": {"this_property": ["Our DFT code, r²SCAN single point, 2 runs (10 atoms): 9 s (32 k-points) and 12 s (120 k-points) on 4 vCPUs (AMD EPYC).", "Our DFT code, r²SCAN single point with band energies (10 atoms, 72 k-points, bands at 80 k-points): 10 s on 16 vCPUs (AMD EPYC).", "Our DFT code, r²SCAN single point with band energies (10 atoms, 72 k-points, bands at 22 k-points): 17 s on 4 vCPUs (AMD EPYC).", "Our DFT code, HSE06 single point with band energies (10 atoms, 48 k-points, bands at 2 k-points): 96 s on 16 vCPUs (Intel Xeon).", "Our DFT code, r²SCAN single point with band energies (10 atoms, 48 k-points, bands at 4 k-points): 13 s on 4 vCPUs (Intel Xeon Platinum 8488C).", "Our DFT code, r²SCAN DFPT Γ-point phonons, permittivity and Born charges with their ground state (10 atoms, 120 k-points, 7×7×7 k-mesh for the density and further k-points of its own for the field's response): 11 s on one H100 GPU.", "pydefect, finite-size charge corrections, 10 runs: 2 to 4 s each on 4 vCPUs (Intel Xeon), summing to 24 s.", "Its runs, timed or not, include those on the perfect crystal, and any on an element, but not those behind its hull of competing phases."]}}